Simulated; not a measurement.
{"formula": "La2TeO6", "space_group": "P321", "property": "phonon spectrum", "method": {"name": "harmonic phonons by finite displacements in r²SCAN", "program": "Our DFT code for the forces and phonopy 4.13 for the interpolation, with our own scripts for the force constants and sums", "known_error": "In our tests of r²SCAN, 11 of 136 crystals with a measured structure had an imaginary mode, and in 7 crystals whose lowest mode was at 20i to 73i cm⁻¹, VASP's lay within 9 cm⁻¹ of it."}, "notes": ["The force constants are from frozen waves at 4 distinct wavevectors, on a superlattice that is at least 11 Å across.", "The LO–TO splitting is from Born charges and ε∞ found by perturbation theory in our DFT code with r²SCAN.", "The optical frequencies at Γ are without the shift of the longitudinal modes.", "The zone's boundary is listed only where a wave doubles the cell.", "A negative frequency is an imaginary one.", "The values leave out spin–orbit coupling.", "The remaining notes are on the crystal's structure and ground state.", "The gap in r²SCAN is typically 20 to 30% too narrow, by our tests."], "caution": "Some of these results are doubtful; see the notes after them.", "values": {"has_imaginary_modes": true, "most_imaginary_frequency_cm-1": -38, "most_imaginary_at": "M", "highest_frequency_cm-1": 729, "optical_frequencies_at_gamma_cm-1": [23, 48, 48, 54, 76, 77, 81, 81, 91, 96, 96, 118, 127, 127, 132, 132, 138, 138, 147, 147, 156, 156, 160, 170, 200, 200, 217, 217, 221, 227, 227, 234, 235, 256, 278, 278, 294, 295, 298, 298, 324, 324, 373, 373, 386, 395, 395, 398, 399, 408, 408, 431, 431, 451, 479, 487, 487, 493, 493, 536, 536, 547, 561, 561, 584, 584, 592, 600, 604, 610, 610, 657, 657, 673, 673, 698, 700, 724], "highest_longitudinal_frequency_at_gamma_cm-1": 726, "frequencies_at_zone_boundary_cm-1": {"M": [-38, 10, 40, 41, 52, 53, 68, 74, 79, 88, 91, 93, 105, 109, 118, 120, 120, 123, 126, 135, 137, 142, 149, 157, 157, 162, 183, 200, 209, 210, 220, 222, 227, 230, 230, 257, 267, 275, 278, 279, 293, 294, 302, 319, 330, 375, 387, 390, 393, 395, 400, 408, 409, 418, 430, 454, 460, 480, 485, 492, 498, 515, 535, 545, 559, 560, 576, 577, 590, 596, 596, 601, 605, 634, 650, 679, 684, 693, 700, 702, 724], "L": [28, 47, 52, 71, 75, 77, 77, 79, 89, 94, 96, 96, 105, 105, 109, 113, 116, 127, 135, 140, 144, 155, 157, 161, 164, 171, 172, 192, 193, 202, 204, 210, 212, 213, 236, 241, 252, 257, 293, 296, 298, 300, 310, 321, 328, 378, 379, 380, 382, 396, 396, 421, 425, 427, 437, 448, 449, 482, 489, 491, 494, 497, 515, 542, 555, 564, 570, 573, 575, 596, 597, 599, 649, 655, 660, 662, 677, 678, 702, 705, 724], "A": [50, 51, 51, 64, 64, 75, 77, 78, 78, 96, 96, 105, 107, 107, 120, 123, 123, 127, 131, 132, 132, 141, 160, 160, 166, 166, 183, 189, 189, 197, 206, 206, 215, 215, 227, 240, 259, 261, 293, 293, 302, 306, 306, 325, 325, 374, 374, 382, 382, 399, 399, 416, 423, 435, 435, 440, 475, 475, 475, 495, 495, 510, 511, 542, 542, 565, 565, 573, 573, 597, 603, 603, 649, 649, 657, 661, 677, 677, 702, 707, 729]}, "dispersion_cm-1": {"(ζ, 0, 0)": {"ζ = 0": [0, 0, 0, 23, 48, 49, 54, 76, 77, 81, 85, 91, 96, 96, 118, 127, 130, 132, 134, 138, 142, 147, 147, 156, 160, 169, 170, 200, 205, 217, 218, 221, 227, 234, 235, 252, 256, 278, 278, 294, 295, 298, 299, 324, 326, 373, 382, 386, 395, 398, 399, 407, 408, 418, 431, 451, 461, 479, 487, 491, 493, 528, 536, 547, 549, 561, 561, 584, 590, 592, 600, 604, 610, 653, 657, 662, 673, 698, 700, 703, 724], "ζ = 1/4*": [-26, 18, 25, 38, 49, 50, 61, 74, 77, 84, 87, 92, 100, 101, 114, 124, 126, 130, 132, 133, 138, 147, 149, 157, 161, 164, 177, 201, 205, 216, 219, 222, 227, 229, 233, 255, 260, 278, 278, 287, 293, 296, 301, 322, 328, 374, 385, 388, 395, 396, 399, 408, 409, 418, 431, 454, 459, 481, 484, 493, 496, 519, 535, 547, 556, 561, 565, 583, 590, 593, 599, 604, 607, 641, 652, 673, 680, 696, 700, 703, 724], "ζ = 1/2": [-38, 10, 40, 41, 52, 53, 68, 74, 79, 88, 91, 93, 105, 109, 118, 120, 120, 123, 126, 135, 137, 142, 149, 157, 157, 162, 183, 200, 209, 210, 220, 222, 227, 230, 230, 257, 267, 275, 278, 279, 293, 294, 302, 319, 330, 375, 387, 390, 393, 395, 400, 408, 409, 418, 430, 454, 460, 480, 485, 492, 498, 515, 535, 545, 559, 560, 576, 577, 590, 596, 596, 601, 605, 634, 650, 679, 684, 693, 700, 702, 724]}, "(ζ, ζ, 0)": {"ζ = 0": [0, 0, 0, 23, 48, 49, 54, 76, 77, 81, 85, 91, 96, 96, 118, 127, 130, 132, 134, 138, 142, 147, 147, 156, 160, 169, 170, 200, 205, 217, 218, 221, 227, 234, 235, 252, 256, 278, 278, 294, 295, 298, 299, 324, 326, 373, 382, 386, 395, 398, 399, 407, 408, 418, 431, 451, 461, 479, 487, 491, 493, 528, 536, 547, 549, 561, 561, 584, 590, 592, 600, 604, 610, 653, 657, 662, 673, 698, 700, 703, 724], "ζ = 1/3*": [-52, 28, 28, 51, 52, 52, 76, 76, 81, 89, 91, 91, 106, 113, 113, 121, 121, 124, 132, 134, 134, 144, 144, 144, 164, 164, 182, 203, 209, 209, 214, 226, 226, 232, 232, 257, 271, 271, 278, 278, 290, 293, 311, 311, 332, 376, 388, 388, 394, 398, 398, 408, 408, 418, 430, 456, 456, 484, 484, 488, 508, 508, 535, 543, 560, 560, 580, 580, 586, 596, 596, 599, 606, 641, 641, 678, 690, 690, 701, 701, 724], "ζ = 1/2": [-38, 10, 40, 41, 52, 53, 68, 74, 79, 88, 91, 93, 105, 109, 118, 120, 120, 123, 126, 135, 137, 142, 149, 157, 157, 162, 183, 200, 209, 210, 220, 222, 227, 230, 230, 257, 267, 275, 278, 279, 293, 294, 302, 319, 330, 375, 387, 390, 393, 395, 400, 408, 409, 418, 430, 454, 460, 480, 485, 492, 498, 515, 535, 545, 559, 560, 576, 577, 590, 596, 596, 601, 605, 634, 650, 679, 684, 693, 700, 702, 724]}, "(0, 0, ζ)": {"ζ = 0": [0, 0, 0, 24, 48, 48, 54, 76, 81, 81, 91, 92, 96, 96, 127, 127, 129, 132, 132, 138, 138, 147, 147, 156, 156, 160, 177, 200, 200, 217, 217, 221, 227, 227, 234, 255, 258, 278, 278, 294, 295, 298, 298, 324, 324, 373, 373, 395, 395, 398, 399, 408, 408, 431, 431, 440, 479, 487, 487, 491, 493, 493, 536, 536, 547, 561, 561, 584, 584, 600, 601, 610, 610, 657, 657, 673, 673, 681, 698, 724, 726], "ζ = 1/4*": [37, 39, 49, 51, 56, 61, 70, 72, 84, 84, 101, 102, 103, 107, 107, 119, 125, 127, 132, 134, 138, 149, 155, 156, 161, 168, 168, 192, 194, 209, 218, 220, 220, 221, 226, 247, 253, 281, 283, 290, 295, 301, 308, 315, 336, 370, 376, 388, 394, 396, 404, 408, 413, 432, 436, 440, 477, 478, 485, 493, 496, 496, 532, 537, 542, 551, 554, 583, 596, 596, 600, 621, 626, 633, 658, 665, 676, 687, 699, 716, 728], "ζ = 1/2": [50, 51, 51, 64, 64, 75, 77, 78, 78, 96, 96, 105, 107, 107, 120, 123, 123, 127, 131, 132, 132, 141, 160, 160, 166, 166, 183, 189, 189, 197, 206, 206, 215, 215, 227, 240, 259, 261, 293, 293, 302, 306, 306, 325, 325, 374, 374, 382, 382, 399, 399, 416, 423, 435, 435, 440, 475, 475, 475, 495, 495, 510, 511, 542, 542, 565, 565, 573, 573, 597, 603, 603, 649, 649, 657, 661, 677, 677, 702, 707, 729]}}, "density_of_states": {"bin_width_cm-1": 40, "percent_of_modes": [2, 8, 10, 10, 5, 8, 4, 6, 2, 7, 6, 3, 6, 4, 6, 3, 5, 4, 1], "percent_imaginary": 0.5}, "mean_frequency_cm-1": null, "zero_point_energy_meV_per_atom": null, "vibrational_entropy_J_per_K_mol_atoms": null, "isochoric_heat_capacity_J_per_K_mol_atoms": null}, "structure": {"cell": {"a": 9.367, "c": 5.521}, "sites": [["La", "3e", 0.395, 0, 0], ["La", "3f", 0.7312, 0, 0.5], ["Te", "1a", 0, 0, 0], ["Te", "2d", "1/3", "2/3", 0.5144], ["O", "6g", 0.0608, 0.1883, 0.2065], ["O", "6g", 0.1409, 0.591, 0.3116], ["O", "6g", 0.2366, 0.473, 0.721]], "relaxed_in": "r²SCAN", "starting_structure": "a guess, made by putting other elements into another crystal's structure, and relaxing or resizing it with learned potentials"}, "ground_state": {"method": "r²SCAN", "program": "our DFT code", "energy_above_hull_meV_per_atom": 29, "magnetic_order": "none"}, "notes_on_the_results": {"notes": ["There are imaginary modes at 1 of the 4 wavevectors that were calculated. The lowest calculated mode is 38i cm⁻¹ at M. It has 45% of its kinetic energy on O, 37% on La and 18% on Te. O moves furthest. So the crystal would distort at 0 K, unless zero-point motion prevents it. Heat can make such a structure stable, which harmonic phonons can't show. The interpolation between the waves goes down to 52i cm⁻¹, which may be its own error.", "The sums over the modes don't count as values, since they need every mode to be real. With every imaginary mode, which is 0.5% of all, taken as a real one of the same size, the sums over the zone give a mean frequency of 329 cm⁻¹, a zero-point energy of 61.2 meV per atom, and at 298 K an entropy of 23.2 and a heat capacity of 19.6 J/(K·mol of atoms). The lowest gap in the spectrum runs from 336 to 370 cm⁻¹.", "The dispersion's lines are in the reciprocal axes of the conventional cell, and run from Γ up to the wave that doubles the primitive cell. A point with * is interpolated, which is least sure for the lowest branches, and can make a real mode imaginary. At ζ = 0 the longitudinal modes have their shift for that direction. A mode with * that lies below the lowest calculated one may be the interpolation's own error. Here the interpolation may well make the lowest modes too soft.", "The remaining notes are on the crystal's structure and ground state.", "The crystal lies 29 meV per atom above another structure of this formula, one from the Materials Project in space group P2_12_12_1."]}, "run_times": {"this_property": ["Our DFT code, r²SCAN single point (27 atoms, 48 k-points): 40 s on 4 vCPUs (Intel Xeon).", "Our DFT code, r²SCAN single point, 127 runs: from 10 s (27 atoms, 48 k-points) to 82 s (54 atoms, 24 k-points) on 16 vCPUs, summing to 84 min.", "Our DFT code, r²SCAN DFPT permittivity and Born charges with their ground state (27 atoms, 36 k-points, further k-points of its own for the field's response): 33 s on 16 vCPUs (Intel Xeon).", "phonopy, phonon spectrum and thermal properties from given force constants (27 atoms): 9 s on 4 vCPUs (AMD EPYC).", "phonopy, phonon density of states from given force constants (27 atoms): 3 s on 4 vCPUs (AMD EPYC).", "phonopy, phonon dispersion from given force constants (27 atoms): 3 s on 4 vCPUs (AMD EPYC).", "Together these used 22 vCPU-hours."]}}